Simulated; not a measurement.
{"formula": "SrLa2Au3", "space_group": "P4/mmm", "property": "optical response and colour of a metal", "method": {"name": "r²SCAN", "program": "dft", "known_error": "In our tests on 21 metals, its reflectance near 633 nm missed the measured one by 4 percentage points in the median, but by 19 to 28 in copper, TiN and AuAl₂, and in an earlier test by 38 in VN."}, "notes": ["The spectrum is that of independent particles, without local fields or spin–orbit coupling. The free electrons' damping isn't calculated, but taken as 0.1 eV. The transitions between bands are smeared by 0.1 eV, and their lifetimes, which would smooth peaks and dips, are left out.", "A reflectance is a flat surface's at normal incidence, and the colour is that of its mirror reflection in daylight. They and ε are means over polarisations. The film is free-standing and has that mean ε, and the sunlight is AM1.5G. The sphere is far smaller than the wavelength, and a value for a range is a mean over photon energy. The dip is the lowest clear local minimum from 390 to 750 nm, and its place is only rough.", "r²SCAN puts the filled d bands of Au too high, so any transitions from them begin too low, in a true metal by some tenths of an eV. r²SCAN misplaces the f levels of La, so the transitions from or to them are unreliable.", "The lowest plasmon is taken as the first energy at which ε₁ rises through zero with an ε₂ under 2, or under 5 if that zero is sharp. The strongest peak of energy loss can lie far higher. Over 8 eV ε₁ often grazes zero, so the plasmon can be many eV wide, and another zero could have counted. Its energy hasn't been tested against measurement."], "structure": {"cell": {"a": 3.793, "c": 11.397}, "sites": [["Sr", "1a", 0, 0, 0], ["La", "2g", 0, 0, 0.3331], ["Au", "1d", 0.5, 0.5, 0.5], ["Au", "2h", 0.5, 0.5, 0.1843]], "relaxed_in": "r²SCAN", "starting_structure": "a calculated one from the Alexandria database"}, "values": {"unscreened_plasma_energy_of_free_electrons_eV": 4.63, "least_unscreened_plasma_energy_over_polarisations_eV": 3.7, "polarisation_of_plasmon_and_onset": "across c", "lowest_plasmon_eV": 11.48, "interband_onset_eV": null, "reflectance_percent": {"450 nm": 34, "550 nm": 64, "633 nm": 60, "650 nm": 59}, "permittivity_at_633_nm": {"ε1": -7.2, "ε2": 13}, "dip_in_reflectance": {"wavelength_nm": 410, "reflectance_percent": 21}, "interband_ε2": {"0.5 eV": 53, "0.75 eV": 39, "1 eV": 27, "1.25 eV": 17, "1.5 eV": 12, "2 eV": 13, "3 eV": 3.7, "5 eV": 7.7}, "plasmonic_quality_−ε1/ε2_at_633_nm": 0.54, "colour_CIELAB": {"L*": 83, "a*": -9, "b*": 27, "C*": 29}, "sunlight_absorbed_by_an_opaque_piece_percent": 38, "daylight_through_a_10_nm_film_percent": 45, "width_of_hyperbolic_range_eV": 0.0, "absorption_of_a_small_sphere_in_water_um2_per_um3": {"400 to 700 nm": 36, "700 to 1350 nm": 7.2}, "mean_interband_ε2_from_800_to_2500_nm": 28}, "ground_state": {"method": "r²SCAN", "program": "dft", "energy_above_hull_meV_per_atom": 46, "magnetic_order": "none"}, "notes_on_the_results": {"notes": ["The free electrons' plasma energy is 4.63 eV (5.0 across c and 3.7 along c). The plasmon is given for light polarised across c, where the crystal conducts best. That polarisation's ε₁ first rises through zero at 2.88 eV, but with an ε₂ of 3.8 that is too damped to count as a plasmon. With such a loss a zero counts only if its width is under a fifth of its energy, and this one's width is 0.90 eV. The lowest zero that is sharp, or has little loss, is the plasmon at 11.48 eV.", "Up to 8 eV, the mean ε₂ of the transitions between bands has a local peak of 8.3 at 4.8 eV. For light polarised across c, the ε₂ of the transitions between bands is already over 1 at 0.3 eV, the lowest energy that is looked at, so no onset is given. A clear window, in which it stays under 1 just above the plasmon, is looked for only where the plasmon lies under 5 eV.", "At 633 nm, depending on the polarisation, it reflects 61% across c and 58% along c, a contrast of 3 points.", "Between 0.5 and 5 eV, a small sphere of it in water absorbs with its most prominent peak at 2.61 eV, where its cross-section for each volume is 65 μm² per μm³ and ε is −2.8 + 4.0i for the polarisation that absorbs most. The sphere's plasmon needs ε₁ near −3.5 and a small ε₂.", "From 5.43 eV to 5.85 eV, ε₁ is negative for one polarisation and positive for another, and that is the widest of several such stretches. But to count as hyperbolic it has to be larger in size than ε₂ in both, and no such range is 0.05 eV wide. Within that stretch it comes nearest at 5.68 eV, where ε is 1.0 + 6.2i across c and −0.56 + 6.2i along c."]}, "run_times": {"this_property": ["r²SCAN single point with independent-particle optics (6 atoms, 384 k-points, 192-point k-mesh for the optics, 122 bands, k·p interpolation between the k-points): 57 s on 4 vCPUs (AMD EPYC)."]}}